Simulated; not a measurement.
{"formula": "NiS", "space_group": "P6_3/mmc", "property": "the elastic constants, and the bulk, shear and Young's moduli", "method": {"name": "small strains, starting from the crystal as relaxed in PBE", "program": "our DFT code", "run_in": "PBE", "as_run": ["Our DFT code strained the relaxed crystal, in PBE."], "in_general": "The cell is strained slightly along each independent direction, its atoms are relaxed, and the elastic constants are read from the stresses, in the ground state's own method and magnetic order. The moduli are Hill's means for a dense polycrystal at 0 K. They say how a perfect crystal gives at first, and nothing of when it yields or breaks. Our DFT code, VASP or ABINIT gives the forces and stresses, and our own scripts fit the constants to them. Outside our DFT code they also relax the atoms, and they correct VASP's stress for its cutoff."}, "notes": ["Our DFT code strained the relaxed crystal, in PBE."], "caution": "Some of these results are doubtful; see the notes after them.", "values": {"bulk_modulus_in_GPa": 137, "shear_modulus_in_GPa": 17, "Young's_modulus_in_GPa": 48}, "structure": {"cell": {"a": 3.45, "c": 5.19}, "sites": [["Ni", "2a", 0, 0, 0], ["S", "2c", "1/3", "2/3", 0.25]], "relaxed_in": "PBE", "starting_structure": "a measured one from the Crystallography Open Database"}, "notes_on_the_results": {"notes": ["Elastic constants in GPa (atoms relaxed under strains of about 2%, x along a and y in the plane of a and b): C₁₁ = 176, C₁₂ = 139, C₁₃ = 98.2, C₃₃ = 212, C₄₄ = 6.5.", "A polycrystal, by Hill's mean: bulk modulus 137 GPa, shear modulus 16.5 GPa, Young's modulus 47.6 GPa, Poisson's ratio 0.44. The crystal is so anisotropic that the mean is only a rough guide, since Reuss's and Voigt's bounds put the shear modulus between 11.5 and 21.5 GPa."]}, "run_times": {"this_calculation": ["Our DFT code, PBE relaxation in a fixed cell for the elastic constants, 4 runs (4 atoms, 6,174 k-points): from 2 s (1 step) to 24 s (3 steps) on 16 vCPUs, summing to 52 s."]}}